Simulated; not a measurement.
{"formula": "Nb2Ir2GeSi", "space_group": "Pm", "property": "refractive index and optical absorption", "method": {"name": "r²SCAN by independent particles, moved to HSE06's gap, without excitons, local fields, phonons or spin–orbit coupling", "program": "dft", "known_error": "In our tests on 54 crystals with direct gaps over 1.2 eV, it missed the refractive index measured below the gap by 3% on average, while Abbe numbers were about a quarter too high, and absorption near the edge was often only half the measured."}, "notes": ["If p, d or f levels of Ir form a band edge, spin–orbit coupling mixes them, which can brighten a weak or forbidden transition, though not one that parity forbids.", "The onsets share the error of HSE06's gap. In our tests on nine compounds of Pd, Pt or Ir without moments, none an oxide, fluoride or chloride, HSE06 missed the measured gap by 0.3 eV on average, either way.", "Coordinates of k are in the reciprocal axes of the conventional cell.", "The remaining notes are on the crystal's structure and ground state.", "In an intermetallic compound, boride, carbide or silicide of a transition metal, the gap in r²SCAN can be too wide as well as too narrow."], "caution": "Some of these results are doubtful; see the notes after them.", "structure": {"cell": {"a": 10.31, "b": 4.208, "c": 10.312, "beta": 109.46}, "sites": [["Nb", "1a", 0, 0, 0], ["Nb", "1a", 0.2485, 0, 0.7506], ["Nb", "1a", 0.4975, 0, 0.497], ["Nb", "1a", 0.7507, 0, 0.2496], ["Nb", "1b", 0.1243, 0.5, 0.3738], ["Nb", "1b", 0.3743, 0.5, 0.1236], ["Nb", "1b", 0.6254, 0.5, 0.8754], ["Nb", "1b", 0.8725, 0.5, 0.6242], ["Ir", "1a", 0.0011, 0, 0.2474], ["Ir", "1a", 0.2468, 0, 0.9997], ["Ir", "1a", 0.4993, 0, 0.7495], ["Ir", "1a", 0.7447, 0, 0.4958], ["Ir", "1b", 0.1228, 0.5, 0.6282], ["Ir", "1b", 0.3731, 0.5, 0.3694], ["Ir", "1b", 0.6287, 0.5, 0.1276], ["Ir", "1b", 0.8771, 0.5, 0.8773], ["Ge", "1a", 0.5, 0, 0.0001], ["Ge", "1a", 0.7491, 0, 0.7492], ["Ge", "1a", 0.9986, 0, 0.4994], ["Ge", "1b", 0.3734, 0.5, 0.6237], ["Si", "1a", 0.2491, 0, 0.2482], ["Si", "1b", 0.1237, 0.5, 0.875], ["Si", "1b", 0.6237, 0.5, 0.3731], ["Si", "1b", 0.8757, 0.5, 0.1248]], "relaxed_in": "r²SCAN", "starting_structure": "a calculated one from the Open Quantum Materials Database"}, "values": {"refractive_index_at_long_wavelengths": 4.11, "electronic_permittivity": 16.9, "refractive_index_at_589_nm": 5.19, "birefringence_at_long_wavelengths": 0.001, "birefringence_at_589_nm": 0.006, "abbe_number": null, "onset_of_direct_absorption_at_1_per_μm_eV": 1.85, "onset_above_band_gap_eV": 0.65, "onset_of_direct_absorption_at_10_per_μm_eV": 2.22, "direct_absorption_at_589_nm_per_μm": 7.2, "efficiency_of_an_ideal_solar_cell_0.5_μm_thick_by_direct_absorption_percent": 15.2}, "ground_state": {"method": "r²SCAN", "program": "dft", "energy_above_hull_meV_per_atom": 45, "magnetic_order": "none"}, "notes_on_the_results": {"notes": ["Every transition is moved up by 0.47 eV, which makes the least direct gap 1.59 eV, as in HSE06. The band gap in HSE06 is 1.20 eV, and without phonons nothing is absorbed between the two.", "The transition across r²SCAN's least direct gap, at a point near k = (0.09, 0.5, −0.09), is forbidden or nearly so: its Kane energy 2|p|²/m is under 0.01 eV. The first transition at that point whose mean Kane energy is 1 eV or more lies 0.32 eV higher.", "Up to 9 eV, the mean ε₂, smoothed by 0.1 eV, has peaks of 27 at 2.9 eV and 21 at 5.7 eV.", "Light of 589 nm lies above the direct gap, so the index there is the real part of a complex one, which we haven't tested and which can change fast with the wavelength. The mean index rises by 0.8565 from 656 to 486 nm, for an Abbe number of 4.9, which doesn't count, since the crystal absorbs at or near those wavelengths.", "Sunlight (AM1.5G) offers 40.1 mA/cm² above the band gap of 1.20 eV, of which a film 500 nm thick on a mirror, with no reflection at its front, absorbs 18.8 by direct transitions. With only the radiative loss of a perfect absorber with that gap, a film's efficiency would be 15.2%. With so indirect a gap a real film also absorbs with a phonon's help, as silicon does, and could be far more efficient."]}, "run_times": {"this_property": ["HSE06 single point with band energies (24 atoms, 48 k-points, bands at 6 k-points): 1.9 min on 32 vCPUs (Intel Xeon).", "r²SCAN single point with independent-particle optics (24 atoms, 84 k-points, 42-point k-mesh for the optics, 320 bands, k·p interpolation between the k-points): 2.2 min on 16 vCPUs (Intel Xeon).", "r²SCAN single point with independent-particle optics (24 atoms, 84 k-points, 1 k-point for the optics, 113 empty bands): 34 s on 16 vCPUs (AMD EPYC).", "Together these used 1.8 vCPU-hours."]}}